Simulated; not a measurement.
{"material": "amorphous Si₇₅Al₁₆Ge₉ oxide", "family": "silicate glasses and oxynitrides", "design": {"base": "Si", "second": "Ge", "second_percent": 9, "third": "Al", "third_percent": 16, "fourth": null, "fourth_percent": 0, "nitrogen": 0}, "nominal_atomic_percent": {"Al": 5.48, "Ge": 3.08, "O": 65.75, "Si": 25.68}, "method": "The learned potential PET-MAD-S 1.6 cooled 6 melts of about 102 atoms (starting temperature 4300 to 4500 K) at 94 to 99 K/ps, with its pressure corrected to DFT's, to 45% of their starting temperature, and then to 300 K in a few ps. r²SCAN+rVV10 then relaxed each glass's atoms and volume at 0 K. Springs kept the hot anions from pairing. So fast a quench leaves more disorder than a real glass has, and the composition may really crystallise or unmix. VASP then calculated the cells in r²SCAN+rVV10 at one k-point, without spin. A cell counts as relaxed if no force is over 0.15 eV/Å. A learned potential proposes how the ions follow a strain or a field, and directions in which it slides are pinned. That can leave one cell's modulus a fifth too high. The moduli are Voigt's averages, an upper bound. Neighbours are counted within 1.32 times the cation's usual distance to its three nearest anions, and their means are over the cations. The mean bond length averages each kind of bond's median. The formation energy is from the elements' crystals and molecules, whose runs had their own cutoff and k-meshes, with no correction. The electrons' responses are plain r²SCAN's. The spectrum is of independent electrons on a finer mesh, with the empty bands raised by HSE06's shift. Tauc's line is fitted where α is 30,000 to 200,000 per cm, and no gap is given where it ends well below the cells' lowest transitions. The index is at 633 nm, from ε∞ in a finite field, with that spectrum's dispersion.", "check_against_measurements": {"summary": "Against measurements on dense films and bulk glasses of oxides and oxynitrides, this method's mean error, and its root-mean-square error in a change, were: density 1% low and 5% (45 cases); Young's modulus 18% low and 21% (29 cases); index 1% high and 3% (34 cases); dielectric constant κ 3% low and 37% (76 cases); Tauc gap 13% low and 23% (31 cases, and 1 with no value). Over amorphous materials of all sorts, they were 1% high and 2% for 50 bond lengths, and 1% high and 13% for 53 coordination numbers. No formation energy or thermal conductivity was compared.", "properties": {"density": {"bar": "met", "least_change_taken_as_resolved": "12%"}, "Young's modulus": {"bar": "missed, with an error in a change of 21% (23% among films), against a bar of 11% and 64% for predicting no change", "least_change_taken_as_resolved": "26%"}, "refractive index": {"bar": "missed, with an error in a change of 4.1% among films, against a bar of 3.5% and 19% for predicting no change", "least_change_taken_as_resolved": "7%"}, "dielectric constant κ": {"bar": "missed, with an error in a change of 37% (45% among films), against a bar of 15% and 90% for predicting no change", "least_change_taken_as_resolved": "57%"}, "Tauc gap": {"bar": "missed, with an error in a change of 23%, against a bar of 9% and 39% for predicting no change", "least_change_taken_as_resolved": "26%"}, "mean bond length": {"bar": "missed, with an error in a change of 2.7% among films, against a bar of 2% and 22% for predicting no change", "least_change_taken_as_resolved": "4%"}, "mean coordination number": {"bar": "missed, with an error in a change of 13% (15% among films), against a bar of 10% and 69% for predicting no change", "least_change_taken_as_resolved": "17%"}}}, "density_g_per_cm3": {"mean": 2.44, "standard_error": 0.049, "cells": 6}, "youngs_modulus_gpa": {"mean": 67.424, "standard_error": 3.425, "cells": 6}, "refractive_index": {"mean": 1.501, "standard_error": 0.01, "cells": 4}, "static_dielectric_constant": {"mean": 4.378, "standard_error": 0.142, "cells": 4}, "tauc_gap_ev": {"mean": 6.195, "standard_error": 0.241, "cells": 4}, "mean_coordination": {"mean": 4.01, "standard_error": 0.018, "cells": 6}, "mean_bond_length_angstrom": {"mean": 1.652, "standard_error": 0.002, "cells": 6}, "formation_energy_ev_per_atom": {"mean": -2.857, "standard_error": 0.013, "cells": 6}, "reuss_lower_bound_on_youngs_modulus_gpa": 60.386, "neighbours": {"Al": {"O": {"number": 4.029, "median_distance_angstrom": 1.749}}, "Ge": {"O": {"number": 4.0, "median_distance_angstrom": 1.742}}, "O": {"Al": {"number": 0.342, "median_distance_angstrom": 1.749}, "Ge": {"number": 0.19, "median_distance_angstrom": 1.742}, "Si": {"number": 1.559, "median_distance_angstrom": 1.62}}, "Si": {"O": {"number": 4.006, "median_distance_angstrom": 1.62}}}, "spectrum": {"note": "Near and below the gap it includes the defect states that so fast a quench leaves.", "photon_energy_ev": [5.2, 5.7, 6.2, 6.7, 7.2, 7.7, 8.2, 8.7, 9.2], "epsilon_2": [0.001, 0.004, 0.03, 0.05, 0.114, 0.217, 0.326, 0.484, 0.642]}, "notes_on_the_results": {"remarks": ["HSE06's highest filled and lowest empty levels at Γ, which may be a defect's, lie 5.79, 4.48, 5.86, 5.84 eV apart in the cells. It puts the six levels on each side of the gap 1.24 eV further apart, on average, than r²SCAN does.", "Tauc's line is fitted to the cells' mean r²SCAN spectrum of independent electrons, raised by that much, where α is 30,000 to 200,000 cm⁻¹. α first reaches 10,000 cm⁻¹ at 6.45 eV and 100,000 cm⁻¹ at 8.45 eV.", "The cells' own indices are 1.518, 1.478, 1.519, 1.488, and those cells' mean density is 2.457 g/cm³."]}, "run_times": ["melt and quench on the learned potential PET-MAD-S 1.6 (with VASP's single points, to correct its pressure), 6 runs (100 to 102 atoms): 4,518 to 6,684 s each on 4 vCPUs (AMD EPYC, Intel Xeon).", "r²SCAN+rVV10 relaxation in VASP, 6 runs (100 to 102 atoms): 471 to 1,527 s each on 16 vCPUs (AMD EPYC, Intel Xeon).", "r²SCAN response to a field in VASP, 4 runs (100 to 102 atoms): 878 to 2,119 s each on 16 vCPUs (AMD EPYC, Intel Xeon).", "r²SCAN+rVV10 force constants in VASP, 4 runs (100 to 102 atoms): 1,044 to 1,245 s each on 16 vCPUs (AMD EPYC, Intel Xeon).", "r²SCAN+rVV10 elastic constants in VASP, 6 runs (100 to 102 atoms): 1,814 to 2,762 s each on 16 vCPUs (AMD EPYC, Intel Xeon).", "HSE06 levels in VASP, 4 runs (100 to 102 atoms): 152 to 228 s each on 16 vCPUs (AMD EPYC, Intel Xeon).", "r²SCAN optical spectrum in VASP, 4 runs (100 to 102 atoms): 567 to 1,189 s each on 16 vCPUs (AMD EPYC, Intel Xeon).", "r²SCAN response to a field in VASP (again, by damped steps, as the Born charges had missed their sum rule), 3 runs (100 to 102 atoms): 1,461 to 2,928 s each on 16 vCPUs (AMD EPYC, Intel Xeon)."]}